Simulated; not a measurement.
{"formula": "AgTaF6", "space_group": "P4_2/mcm", "property": "point defect", "of": {"defect": "F vacancy", "site": ["F", "8o", 0.308, 0.308, 0.3574]}, "method": {"name": "r²SCAN supercell at one k-point, searched from several starting structures in PBEsol, corrected for its size, and set against HSE06's band edges", "program": "VASP 6.6.1, with our DFT code for the band edges and the permittivity, and pydefect 0.10.1 for the correction", "known_error": "Seven anion vacancies' levels were 0.6 eV from measured ones on average; formation energies were 0.5 eV off for Schottky and Frenkel pairs, nearly all in halides, and a like calculation of neutral oxygen vacancies was 0.8 eV off."}, "notes": ["The band edges are HSE06's, by our DFT code, 5.5 eV apart. Aligned by the mean electrostatic potential, HSE06's valence-band top lies 1.08 eV below r²SCAN's, and its conduction-band bottom 0.58 eV above r²SCAN's, whose gap is 3.85 eV with the supercell's settings. These values leave out spin–orbit coupling, which narrows the ground state's gap by 0.13 eV. Unless it is said below, a deep level stays put while those edges move, so its depth changes by that edge's shift.", "Only the nearest neighbours are listed, so longer bonds may be left out.", "The remaining notes are on the crystal's structure and ground state.", "r²SCAN puts Cu's and Ag's filled d levels too high, so such a compound's gap is typically 1 to 2 eV too narrow, and can close.", "With spin–orbit coupling a gap in r²SCAN is usually too narrow, so it needn't be nearer the real one than the gap without."], "caution": "Some of these results are doubtful; see the notes after them.", "structure": {"cell": {"a": 5.009, "c": 9.374}, "sites": [["Ag", "2b", 0, 0, 0.25], ["Ta", "2c", 0.5, 0.5, 0], ["F", "4i", 0.2303, 0.2303, 0], ["F", "8o", 0.308, 0.308, 0.3574]], "relaxed_in": "r²SCAN", "starting_structure": "a measured one from the Crystallography Open Database"}, "values": {"stable_charges": null, "transition_levels": null, "formation_energy_with_fermi_level_at_valence_band_top_eV": null, "formation_energy_with_fermi_level_in_mid_gap_eV": null}, "ground_state": {"method": "r²SCAN", "program": "our DFT code", "energy_above_hull_meV_per_atom": 0, "magnetic_order": "none"}, "notes_on_the_results": {"notes": ["Charges from +1 to −1 were calculated, in a supercell of 64 atoms whose images lie 10.0 Å apart. There, at one mean-value k-point, away from Γ, VASP relaxed six defect structures with PBEsol, and then, with r²SCAN, the best at each charge that the defect held. A relaxation stops, often at its first step in the second functional, once it is predicted to gain under 4 meV more in the first or 8 meV in the second, and that gain is counted. One that runs out of steps may have up to 50 meV left. The size correction (after Kumagai and Oba) uses a static permittivity of 9.6 to 13.0 by axis. Of two sites it is on the one that is lowest at a charge of +1, by 0.63 eV in PBEsol. Its other charges were started only there, and on another site its levels may differ.", "The defect's levels aren't settled, since at a charge of 0 and −1 the whole cell rearranged. Started from the same rearrangement, the perfect supercell gains nothing that matters in PBEsol, so the rearrangement is the defect's own, and reaches too far for this cell.", "The study goes on without counting those runs of the defect, so none of the numbers below is settled. That leaves no calculated state at a charge of −1, though one there may be stable. It may lie far lower, so any formation energy below may be far too high, and any charge beyond those that were calculated is a guess. As the Fermi level rises through the gap, the defect's charge goes from +1 to 0. (+1/0) lies 3.52 eV above the valence-band top and 1.99 eV below the conduction-band bottom: its electron traps itself on a single Ta (one with 7 F neighbours). That comes from the closed shell's own orbital, counted from the band edge, which avoids the self-interaction that spreads such a carrier. This level moves with that edge, so HSE06's shift is no part of its depth.", "At a charge of +1, one Ta atom nearby moves 1.1 Å away from the site, and then has 5 F at 1.88 to 1.91 Å. At a charge of 0 the defect has the trapped electron. 80% of its orbital is on one Ta. The Ta's 7 bonds to F, of 1.88 to 2.31 Å, change by between −0.03 and +1.07 Å. The Ta moves 0.29 Å relative to those neighbours.", "Formation energy, not settled: 1.44 eV with the Fermi level in mid-gap (−1.32 eV at the valence-band top and 2.20 eV at the conduction-band bottom), under the conditions of growth that favour the defect most, with a chemical potential, counted from the element at 0 K, of −2.92 eV for F, in equilibrium with elemental Ag and solid TaF₅ from the Materials Project. Under the conditions that favour it least, it costs 1.75 eV more. Where the energy is below zero, the defect would form until it had moved the Fermi level.", "At a charge of 0 the defect can capture a hole from the valence-band top, which frees 3.52 eV. Its luminescence isn't settled, since its levels aren't, so these numbers are only for information. The atoms then move, by 14.2 amu^½ Å in mass-weighted distance, and give 1.38 eV to phonons, so the emission peaks at 2.14 eV. Of that relaxation, 0.58 eV is the correction for the cell's size, mostly for the ions' polarisation beyond it. The motion and its forces are only those within the cell. By the forces that set off that motion, the phonons' mean energy is 55 meV, and so the Huang–Rhys factor is 25. That makes the band 0.65 eV wide at half its height in the cold, and 0.73 eV at 300 K. The two states' parabolas cross 0.83 eV up, which is the classical barrier to capture without light. Any error in HSE06's gap passes into these energies.", "At a charge of 0 and −1 at least one starting structure didn't settle, or rearranged the whole cell, and is left out.", "These further numbers aren't settled. States at a charge of 0 and −1 aren't counted, since the whole cell rearranged. If they are counted, then by r²SCAN's own states, at +1, 0 and −1, without the trapped one, (+1/−1) lies 1.82 eV below the conduction-band bottom, and the uncounted state at a charge of 0 misses being stable by 0.54 eV."]}, "run_times": {"this_property": ["Our DFT code, r²SCAN single point (16 atoms, 75 k-points): 6 s on 4 vCPUs (AMD EPYC).", "Our DFT code, HSE06 single point with band energies (16 atoms, 32 k-points, bands at 1 k-point): 28 s on 16 vCPUs (Intel Xeon).", "Our DFT code, r²SCAN single point with band energies (16 atoms, 72 k-points, bands at 4 k-points): 9 s on 4 vCPUs (Intel Xeon).", "Our DFT code, r²SCAN DFPT Γ-point phonons, permittivity and Born charges with their ground state (16 atoms, 75 k-points, further k-points of its own for the field's response): 3.2 min on 4 vCPUs (Intel Xeon Platinum 8259CL).", "pydefect, finite-size charge corrections, 10 runs: 2 to 3 s each on 4 vCPUs (AMD EPYC), summing to 23 s.", "Its runs, timed or not, include those on the perfect crystal, and any on an element, but not those behind its hull of competing phases."]}}